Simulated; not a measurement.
{"material": "amorphous Zr₀.₈Sc₀.₂O₁.₁₆N₀.₅ on GaN", "family": "amorphous insulators on GaN and silicon carbide", "design": {"channel": "GaN", "host": "Zr", "guest": "Sc", "share": 0.2, "nitrogen": 0.3}, "what": "one periodic stack of amorphous Zr₀.₈Sc₀.₂O₁.₁₆N₀.₅ and GaN(0001), with two interfaces", "formula": "Ga120Sc8Zr32H18N142O52", "method": "Quenched from the melt with the learned potential PET-MAD, and partly relaxed in r²SCAN with the channel's inner planes held. The barriers use this stack's line-up, HSE06 edges for the channel, and dielectric-dependent PBE0 edges for the vibrating glass. The channel is two mirrored halves, whose backs are capped with hydrogen and face each other across a gap.", "check_against_measurements": {"summary": "Barriers for holes were compared with 18 photoemission values from three groups, mostly of simple oxides on GaN. A change of insulator within one group's values was 0.63 eV off, against 1.03 eV for predicting no change, but among the metal oxides alone it was hardly better than predicting no change. Barriers for electrons failed the same check (1.6 eV off, no better than no change), and oxynitrides, the interface's own dipole and the other properties are unchecked.", "properties": {"barrier for holes": {"bar": "missed, with an error in a change of 0.63 eV, where 0.5 was allowed and predicting no change gives 1.03", "least_change_taken_as_resolved": "0.65 eV"}}, "failed": {"barrier for electrons": "an error in a change of 1.63 eV, against a bar of 0.50 and 1.60 for predicting no change"}}, "known_limit": "Against 12 measured cases on GaN and SiC, ten of this method's conduction edges were within about 0.8 eV, as often high as low. MgO's was about 3 eV too low, and that of an oxide of Al and Ti 1.5 eV too high. So a change in the barrier for electrons between insulators was no better than predicting none.", "caveats": ["By our own rule, a cell is partly crystallised if its cations' strongest Bragg peak is over half a perfect crystal's. Glassy ones have 0.15 to 0.4 of it, and some lie between.", "The hybrid's gaps of these glasses can miss those of real films by about 2 eV either way. Silica's is 9.9 eV against a measured 8.9 (Afanas'ev and Stesmans, 2000), and MgO's barriers on GaN are 2.3 eV for holes and 0.1 for electrons, against a measured 1.2 and 2.8 (Supardan and colleagues, 2019)."], "against_photoemission": "This very pair wasn't compared. In the check's ZrO₂ on GaN, the insulator's conduction edge over the channel's valence edge is 0.32 eV below one group's measured value, and the barrier for holes is 0.75 eV above one group's measured value. Nitrogen moves the valence edge, and this design may miss by another amount.", "quench_ps": 13.8, "partly_crystallised": false, "strongest_bragg_peak_of_the_cations": 0.418, "barriers_ev": {"electrons": 0.816, "holes": -0.121}, "r2scan_gap_at_one_k_point_ev": 2.039, "largest_force_left_ev_angstrom": 0.083, "structure_from_learned_potential": {"lattice_angstrom": [[9.567, 5.524, 0.0], [-9.567, 5.524, 0.0], [0.0, 0.0, 44.719]], "sites_fractional": [["Ga", 0.001, 0.5016, 0.6262], ["Ga", 0.1654, 0.8329, 0.625], ["Ga", 0.0016, 0.0002, 0.6278], ["Ga", 0.1681, 0.3373, 0.6253], ["Ga", 0.3336, 0.6715, 0.6283], ["Ga", 0.3361, 0.1672, 0.6269], ["Ga", 0.4985, 0.5013, 0.6273], ["Ga", 0.6693, 0.8379, 0.6275], ["Ga", 0.5024, 0.0031, 0.6289], ["Ga", 0.6667, 0.3327, 0.6272], ["Ga", 0.8339, 0.6671, 0.6265], ["Ga", 0.8322, 0.1661, 0.6297], ["N", 0.1665, 0.6666, 0.6121], ["N", 0.3346, 0.0014, 0.6129], ["N", 0.1679, 0.1678, 0.6138], ["N", 0.3346, 0.5042, 0.613], ["N", 0.5023, 0.8362, 0.6135], ["N", 0.5012, 0.3357, 0.6134], ["N", 0.6663, 0.6676, 0.6137], ["N", 0.8371, 0.0031, 0.6135], ["N", 0.6682, 0.168, 0.6134], ["N", 0.8323, 0.5001, 0.6129], ["N", 0.9983, 0.8344, 0.6127], ["N", 0.9988, 0.3323, 0.6132], ["Ga", 0.1669, 0.6662, 0.5689], ["Ga", 0.3344, 0.0005, 0.5692], ["Ga", 0.1667, 0.1664, 0.5694], ["Ga", 0.3339, 0.5012, 0.5692], ["Ga", 0.5003, 0.8339, 0.5698], ["Ga", 0.5005, 0.3338, 0.5694], ["Ga", 0.6665, 0.667, 0.5695], ["Ga", 0.8339, 0.0008, 0.5697], ["Ga", 0.667, 0.1665, 0.5697], ["Ga", 0.833, 0.4998, 0.5691], ["Ga", 0.9996, 0.8337, 0.5689], ["Ga", 0.9989, 0.3325, 0.5694], ["N", 0.0, 0.5, 0.555], ["N", 0.1667, 0.8333, 0.555], ["N", 0.0, 0.0, 0.555], ["N", 0.1667, 0.3333, 0.555], ["N", 0.3333, 0.6667, 0.555], ["N", 0.3333, 0.1667, 0.555], ["N", 0.5, 0.5, 0.555], ["N", 0.6667, 0.8333, 0.555], ["N", 0.5, 0.0, 0.555], ["N", 0.6667, 0.3333, 0.555], ["N", 0.8333, 0.6667, 0.555], ["N", 0.8333, 0.1667, 0.555], ["Ga", 0.0, 0.5, 0.5113], ["Ga", 0.1667, 0.8333, 0.5113], ["Ga", 0.0, 0.0, 0.5113], ["Ga", 0.1667, 0.3333, 0.5113], ["Ga", 0.3333, 0.6667, 0.5113], ["Ga", 0.3333, 0.1667, 0.5113], ["Ga", 0.5, 0.5, 0.5113], ["Ga", 0.6667, 0.8333, 0.5113], ["Ga", 0.5, 0.0, 0.5113], ["Ga", 0.6667, 0.3333, 0.5113], ["Ga", 0.8333, 0.6667, 0.5113], ["Ga", 0.8333, 0.1667, 0.5113], ["N", 0.1667, 0.6667, 0.4969], ["N", 0.3333, 1.0, 0.4969], ["N", 0.1667, 0.1667, 0.4969], ["N", 0.3333, 0.5, 0.4969], ["N", 0.5, 0.8333, 0.4969], ["N", 0.5, 0.3333, 0.4969], ["N", 0.6667, 0.6667, 0.4969], ["N", 0.8333, 1.0, 0.4969], ["N", 0.6667, 0.1667, 0.4969], ["N", 0.8333, 0.5, 0.4969], ["N", 0.0, 0.8333, 0.4969], ["N", 1.0, 0.3333, 0.4969], ["Ga", 0.1667, 0.6667, 0.4532], ["Ga", 0.3333, 1.0, 0.4532], ["Ga", 0.1667, 0.1667, 0.4532], ["Ga", 0.3333, 0.5, 0.4532], ["Ga", 0.5, 0.8333, 0.4532], ["Ga", 0.5, 0.3333, 0.4532], ["Ga", 0.6667, 0.6667, 0.4532], ["Ga", 0.8333, 1.0, 0.4532], ["Ga", 0.6667, 0.1667, 0.4532], ["Ga", 0.8333, 0.5, 0.4532], ["Ga", 0.0, 0.8333, 0.4532], ["Ga", 1.0, 0.3333, 0.4532], ["N", 0.0, 0.5, 0.4389], ["N", 0.1667, 0.8333, 0.4389], ["N", 0.0, 0.0, 0.4389], ["N", 0.1667, 0.3333, 0.4389], ["N", 0.3333, 0.6667, 0.4389], ["N", 0.3333, 0.1667, 0.4389], ["N", 0.5, 0.5, 0.4389], ["N", 0.6667, 0.8333, 0.4389], ["N", 0.5, 0.0, 0.4389], ["N", 0.6667, 0.3333, 0.4389], ["N", 0.8333, 0.6667, 0.4389], ["N", 0.8333, 0.1667, 0.4389], ["Ga", 0.0, 0.5, 0.3951], ["Ga", 0.1667, 0.8333, 0.3951], ["Ga", 0.0, 0.0, 0.3951], ["Ga", 0.1667, 0.3333, 0.3951], ["Ga", 0.3333, 0.6667, 0.3951], ["Ga", 0.3333, 0.1667, 0.3951], ["Ga", 0.5, 0.5, 0.3951], ["Ga", 0.6667, 0.8333, 0.3951], ["Ga", 0.5, 0.0, 0.3951], ["Ga", 0.6667, 0.3333, 0.3951], ["Ga", 0.8333, 0.6667, 0.3951], ["Ga", 0.8333, 0.1667, 0.3951], ["N", 0.1667, 0.6667, 0.3808], ["N", 0.3333, 1.0, 0.3808], ["N", 0.1667, 0.1667, 0.3808], ["N", 0.3333, 0.5, 0.3808], ["N", 0.5, 0.8333, 0.3808], ["N", 0.5, 0.3333, 0.3808], ["N", 0.6667, 0.6667, 0.3808], ["N", 0.8333, 1.0, 0.3808], ["N", 0.6667, 0.1667, 0.3808], ["N", 0.8333, 0.5, 0.3808], ["N", 0.0, 0.8333, 0.3808], ["N", 1.0, 0.3333, 0.3808], ["H", 0.3333, 1.0, 0.358], ["H", 0.1667, 0.1667, 0.358], ["H", 0.3333, 0.5, 0.358], ["H", 0.5, 0.8333, 0.358], ["H", 0.6667, 0.6667, 0.358], ["H", 0.6667, 0.1667, 0.358], ["H", 0.8333, 0.5, 0.358], ["H", 0.0, 0.8333, 0.358], ["H", 1.0, 0.3333, 0.358], ["Ga", 0.0004, 0.4997, 0.0008], ["Ga", 0.1657, 0.8297, 0.9987], ["Ga", 0.0028, 0.9971, 0.9996], ["Ga", 0.1661, 0.3333, 0.0002], ["Ga", 0.3318, 0.6627, 0.0003], ["Ga", 0.3323, 0.1651, 0.9997], ["Ga", 0.4968, 0.4982, 0.9976], ["Ga", 0.6674, 0.8323, 0.0084], ["Ga", 0.5015, 0.0017, 0.0], ["Ga", 0.6658, 0.3312, 0.9985], ["Ga", 0.8332, 0.666, 0.9986], ["Ga", 0.8354, 0.1667, 0.0009], ["N", 0.167, 0.6663, 0.0148], ["N", 0.3329, 0.998, 0.0136], ["N", 0.1662, 0.1648, 0.0142], ["N", 0.3334, 0.4982, 0.0144], ["N", 0.4998, 0.8337, 0.014], ["N", 0.4993, 0.332, 0.0136], ["N", 0.6657, 0.664, 0.0145], ["N", 0.8369, 0.9992, 0.0145], ["N", 0.6672, 0.1659, 0.0146], ["N", 0.8313, 0.4988, 0.0139], ["N", 0.9999, 0.8307, 0.0142], ["N", 0.9996, 0.333, 0.0146], ["Ga", 0.1663, 0.6669, 0.0581], ["Ga", 0.3327, 0.9998, 0.0577], ["Ga", 0.1671, 0.1666, 0.0579], ["Ga", 0.3337, 0.4995, 0.0578], ["Ga", 0.4979, 0.8334, 0.0589], ["Ga", 0.5001, 0.3331, 0.0574], ["Ga", 0.6666, 0.6637, 0.0587], ["Ga", 0.8361, 0.0019, 0.0591], ["Ga", 0.6666, 0.1673, 0.058], ["Ga", 0.8329, 0.4996, 0.0576], ["Ga", 0.0002, 0.8327, 0.0577], ["Ga", 0.0006, 0.334, 0.0582], ["N", 0.0, 0.5, 0.0724], ["N", 0.1667, 0.8333, 0.0724], ["N", 0.0, 0.0, 0.0724], ["N", 0.1667, 0.3333, 0.0724], ["N", 0.3333, 0.6667, 0.0724], ["N", 0.3333, 0.1667, 0.0724], ["N", 0.5, 0.5, 0.0724], ["N", 0.6667, 0.8333, 0.0724], ["N", 0.5, 0.0, 0.0724], ["N", 0.6667, 0.3333, 0.0724], ["N", 0.8333, 0.6667, 0.0724], ["N", 0.8333, 0.1667, 0.0724], ["Ga", 0.0, 0.5, 0.1162], ["Ga", 0.1667, 0.8333, 0.1162], ["Ga", 0.0, 0.0, 0.1162], ["Ga", 0.1667, 0.3333, 0.1162], ["Ga", 0.3333, 0.6667, 0.1162], ["Ga", 0.3333, 0.1667, 0.1162], ["Ga", 0.5, 0.5, 0.1162], ["Ga", 0.6667, 0.8333, 0.1162], ["Ga", 0.5, 0.0, 0.1162], ["Ga", 0.6667, 0.3333, 0.1162], ["Ga", 0.8333, 0.6667, 0.1162], ["Ga", 0.8333, 0.1667, 0.1162], ["N", 0.1667, 0.6667, 0.1305], ["N", 0.3333, 1.0, 0.1305], ["N", 0.1667, 0.1667, 0.1305], ["N", 0.3333, 0.5, 0.1305], ["N", 0.5, 0.8333, 0.1305], ["N", 0.5, 0.3333, 0.1305], ["N", 0.6667, 0.6667, 0.1305], ["N", 0.8333, 1.0, 0.1305], ["N", 0.6667, 0.1667, 0.1305], ["N", 0.8333, 0.5, 0.1305], ["N", 0.0, 0.8333, 0.1305], ["N", 1.0, 0.3333, 0.1305], ["Ga", 0.1667, 0.6667, 0.1742], ["Ga", 0.3333, 1.0, 0.1742], ["Ga", 0.1667, 0.1667, 0.1742], ["Ga", 0.3333, 0.5, 0.1742], ["Ga", 0.5, 0.8333, 0.1742], ["Ga", 0.5, 0.3333, 0.1742], ["Ga", 0.6667, 0.6667, 0.1742], ["Ga", 0.8333, 1.0, 0.1742], ["Ga", 0.6667, 0.1667, 0.1742], ["Ga", 0.8333, 0.5, 0.1742], ["Ga", 0.0, 0.8333, 0.1742], ["Ga", 1.0, 0.3333, 0.1742], ["N", 0.0, 0.5, 0.1885], ["N", 0.1667, 0.8333, 0.1885], ["N", 0.0, 0.0, 0.1885], ["N", 0.1667, 0.3333, 0.1885], ["N", 0.3333, 0.6667, 0.1885], ["N", 0.3333, 0.1667, 0.1885], ["N", 0.5, 0.5, 0.1885], ["N", 0.6667, 0.8333, 0.1885], ["N", 0.5, 0.0, 0.1885], ["N", 0.6667, 0.3333, 0.1885], ["N", 0.8333, 0.6667, 0.1885], ["N", 0.8333, 0.1667, 0.1885], ["Ga", 0.0, 0.5, 0.2323], ["Ga", 0.1667, 0.8333, 0.2323], ["Ga", 0.0, 0.0, 0.2323], ["Ga", 0.1667, 0.3333, 0.2323], ["Ga", 0.3333, 0.6667, 0.2323], ["Ga", 0.3333, 0.1667, 0.2323], ["Ga", 0.5, 0.5, 0.2323], ["Ga", 0.6667, 0.8333, 0.2323], ["Ga", 0.5, 0.0, 0.2323], ["Ga", 0.6667, 0.3333, 0.2323], ["Ga", 0.8333, 0.6667, 0.2323], ["Ga", 0.8333, 0.1667, 0.2323], ["N", 0.1667, 0.6667, 0.2466], ["N", 0.3333, 1.0, 0.2466], ["N", 0.1667, 0.1667, 0.2466], ["N", 0.3333, 0.5, 0.2466], ["N", 0.5, 0.8333, 0.2466], ["N", 0.5, 0.3333, 0.2466], ["N", 0.6667, 0.6667, 0.2466], ["N", 0.8333, 1.0, 0.2466], ["N", 0.6667, 0.1667, 0.2466], ["N", 0.8333, 0.5, 0.2466], ["N", 0.0, 0.8333, 0.2466], ["N", 1.0, 0.3333, 0.2466], ["H", 0.3333, 1.0, 0.2694], ["H", 0.1667, 0.1667, 0.2694], ["H", 0.3333, 0.5, 0.2694], ["H", 0.5, 0.8333, 0.2694], ["H", 0.6667, 0.6667, 0.2694], ["H", 0.6667, 0.1667, 0.2694], ["H", 0.8333, 0.5, 0.2694], ["H", 0.0, 0.8333, 0.2694], ["H", 1.0, 0.3333, 0.2694], ["N", 0.9282, 0.8145, 0.7925], ["O", 0.6995, 0.9551, 0.7885], ["Zr", 0.5682, 0.826, 0.7532], ["O", 0.2208, 0.0088, 0.8483], ["Zr", 0.0017, 0.8271, 0.9313], ["O", 0.5395, 0.2021, 0.7229], ["O", 0.5133, 0.0849, 0.786], ["Sc", 0.9165, 0.2087, 0.8063], ["O", 0.4134, 0.855, 0.7311], ["O", 0.5273, 0.382, 0.7852], ["Zr", 0.8353, 0.499, 0.9342], ["O", 0.6601, 0.3332, 0.6699], ["N", 0.6737, 0.0317, 0.8955], ["O", 0.332, 0.5411, 0.84], ["Zr", 0.7889, 0.617, 0.8699], ["O", 0.6317, 0.8661, 0.8464], ["O", 0.9453, 0.6309, 0.7247], ["O", 0.6505, 0.5085, 0.7203], ["O", 0.3238, 0.664, 0.9598], ["Sc", 0.5004, 0.4984, 0.7525], ["Zr", 0.8489, 0.9966, 0.6983], ["O", 0.8259, 0.335, 0.9029], ["N", 0.645, 0.6932, 0.7724], ["N", 0.6733, 0.5048, 0.9074], ["Zr", 0.9995, 0.4644, 0.8701], ["O", 0.681, 0.6394, 0.8356], ["Zr", 0.3556, 0.1978, 0.8686], ["O", 0.8209, 0.1427, 0.9604], ["O", 0.2263, 0.995, 0.7844], ["Zr", 0.3279, 0.85, 0.6904], ["O", 0.0156, 0.9928, 0.9576], ["Zr", 0.1061, 0.0385, 0.8093], ["N", 0.1193, 0.6754, 0.7803], ["N", 0.8219, 0.5177, 0.7808], ["Zr", 0.2437, 0.5981, 0.8036], ["N", 0.6669, 0.3215, 0.9556], ["Zr", 0.4995, 0.8524, 0.8825], ["O", 0.3951, 0.8903, 0.8483], ["O", 0.695, 0.9986, 0.7245], ["Zr", 0.966, 0.654, 0.8121], ["O", 0.981, 0.4838, 0.6674], ["O", 0.9797, 0.7678, 0.8509], ["N", 0.3158, 0.8275, 0.9042], ["Zr", 0.751, 0.8166, 0.8113], ["O", 0.1485, 0.3136, 0.9598], ["Sc", 0.1801, 0.1879, 0.6901], ["O", 0.4692, 0.4281, 0.8627], ["Zr", 0.2769, 0.8709, 0.7636], ["N", 0.4091, 0.7825, 0.7873], ["Zr", 0.6482, 0.2883, 0.7969], ["Zr", 0.1814, 0.6511, 0.933], ["Zr", 0.8249, 0.6929, 0.7554], ["O", 0.0799, 0.4164, 0.7824], ["O", 0.129, 0.64, 0.8415], ["O", 0.8361, 0.6613, 0.6689], ["Zr", 0.3468, 0.4909, 0.8852], ["O", 0.0255, 0.179, 0.7173], ["N", 0.9998, 0.6566, 0.9035], ["Sc", 0.0184, 0.8173, 0.6972], ["O", 0.0041, 0.5133, 0.959], ["O", 0.1555, 0.8263, 0.666], ["Zr", 0.1364, 0.1772, 0.9321], ["O", 0.4935, 0.5057, 0.6699], ["O", 0.341, 0.1882, 0.6688], ["N", 0.8458, 0.8242, 0.7186], ["N", 0.0556, 0.1584, 0.7836], ["N", 0.3247, 0.6769, 0.6705], ["Zr", 0.6916, 0.1554, 0.9344], ["Zr", 0.8346, 0.9897, 0.8784], ["O", 0.3376, 0.4746, 0.7809], ["Zr", 0.1818, 0.8302, 0.8688], ["O", 0.8146, 0.2776, 0.7788], ["O", 0.0211, 0.0025, 0.6712], ["N", 0.1686, 0.8296, 0.9559], ["O", 0.2727, 0.244, 0.8276], ["O", 0.1737, 0.9835, 0.9054], ["Sc", 0.834, 0.4936, 0.6915], ["O", 0.8223, 0.8157, 0.8989], ["Sc", 0.9944, 0.3349, 0.6916], ["O", 0.5333, 0.2589, 0.8384], ["Sc", 0.6548, 0.6573, 0.9304], ["N", 0.8278, 0.1557, 0.6724], ["O", 0.912, 0.0064, 0.8358], ["Zr", 0.6702, 0.2496, 0.8679], ["N", 0.8335, 0.6741, 0.956], ["Zr", 0.3386, 0.9909, 0.9316], ["O", 0.5076, 0.015, 0.9576], ["O", 0.1535, 0.4643, 0.7231], ["Sc", 0.6739, 0.6746, 0.6914], ["Zr", 0.5422, 0.9596, 0.8145], ["O", 0.7033, 0.844, 0.6685], ["O", 0.7035, 0.1593, 0.8312], ["Zr", 0.4975, 0.3401, 0.933], ["Zr", 0.6545, 0.1356, 0.6997], ["O", 0.849, 0.3474, 0.7181], ["O", 0.5004, 0.6526, 0.7216], ["N", 0.8225, 0.4652, 0.8493], ["N", 0.4981, 0.0101, 0.6711], ["Zr", 0.9528, 0.4728, 0.7568], ["O", 0.1738, 0.5105, 0.8982], ["N", 0.5095, 0.5038, 0.956], ["O", 0.9937, 0.3231, 0.8441], ["N", 0.3076, 0.2986, 0.9043], ["Zr", 0.434, 0.431, 0.8195], ["Zr", 0.1632, 0.314, 0.7547], ["O", 0.5001, 0.6771, 0.9001], ["O", 0.1961, 0.8854, 0.7226], ["O", 0.1755, 0.3466, 0.6683], ["O", 0.3275, 0.1606, 0.9567], ["Zr", 0.4941, 0.3186, 0.6987], ["Zr", 0.3289, 0.5292, 0.695], ["N", 0.3309, 0.3337, 0.7228], ["O", 0.9895, 0.1318, 0.9007], ["N", 0.4943, 0.1725, 0.8993]]}, "structure_after_r2scan": {"lattice_angstrom": [[9.567, 5.524, 0.0], [-9.567, 5.524, 0.0], [0.0, 0.0, 44.719]], "sites_fractional": [["Ga", 0.9995, 0.5005, 0.6264], ["Ga", 0.164, 0.8318, 0.6254], ["Ga", 0.0001, 0.9986, 0.628], ["Ga", 0.1667, 0.3362, 0.6254], ["Ga", 0.3323, 0.6703, 0.6286], ["Ga", 0.3348, 0.1661, 0.6272], ["Ga", 0.4971, 0.4998, 0.6275], ["Ga", 0.6681, 0.8363, 0.6276], ["Ga", 0.5005, 0.0014, 0.6293], ["Ga", 0.665, 0.3312, 0.6275], ["Ga", 0.8326, 0.6657, 0.6268], ["Ga", 0.8304, 0.1644, 0.63], ["N", 0.1651, 0.6657, 0.6122], ["N", 0.333, 0.0003, 0.613], ["N", 0.1667, 0.1667, 0.6137], ["N", 0.3335, 0.5031, 0.613], ["N", 0.5013, 0.8352, 0.6136], ["N", 0.4999, 0.3345, 0.6134], ["N", 0.6652, 0.6662, 0.6136], ["N", 0.8359, 0.0016, 0.6135], ["N", 0.6665, 0.1667, 0.6135], ["N", 0.8307, 0.4987, 0.6129], ["N", 0.997, 0.8331, 0.6128], ["N", 0.9975, 0.3314, 0.6132], ["Ga", 0.1668, 0.6662, 0.5691], ["Ga", 0.3342, 0.0003, 0.5695], ["Ga", 0.1665, 0.1662, 0.5696], ["Ga", 0.3338, 0.5012, 0.5694], ["Ga", 0.5002, 0.8339, 0.57], ["Ga", 0.5003, 0.3337, 0.5695], ["Ga", 0.6664, 0.6668, 0.5697], ["Ga", 0.8338, 0.0007, 0.5699], ["Ga", 0.6667, 0.1663, 0.5699], ["Ga", 0.8328, 0.4996, 0.5694], ["Ga", 0.9994, 0.8335, 0.5692], ["Ga", 0.9987, 0.3324, 0.5696], ["N", 0.0, 0.5, 0.555], ["N", 0.1667, 0.8333, 0.555], ["N", 0.0, 0.0, 0.555], ["N", 0.1667, 0.3333, 0.555], ["N", 0.3333, 0.6667, 0.555], ["N", 0.3333, 0.1667, 0.555], ["N", 0.5, 0.5, 0.555], ["N", 0.6667, 0.8333, 0.555], ["N", 0.5, 0.0, 0.555], ["N", 0.6667, 0.3333, 0.555], ["N", 0.8333, 0.6667, 0.555], ["N", 0.8333, 0.1667, 0.555], ["Ga", 0.0, 0.5, 0.5113], ["Ga", 0.1667, 0.8333, 0.5113], ["Ga", 0.0, 0.0, 0.5113], ["Ga", 0.1667, 0.3333, 0.5113], ["Ga", 0.3333, 0.6667, 0.5113], ["Ga", 0.3333, 0.1667, 0.5113], ["Ga", 0.5, 0.5, 0.5113], ["Ga", 0.6667, 0.8333, 0.5113], ["Ga", 0.5, 0.0, 0.5113], ["Ga", 0.6667, 0.3333, 0.5113], ["Ga", 0.8333, 0.6667, 0.5113], ["Ga", 0.8333, 0.1667, 0.5113], ["N", 0.1667, 0.6667, 0.4969], ["N", 0.3333, 1.0, 0.4969], ["N", 0.1667, 0.1667, 0.4969], ["N", 0.3333, 0.5, 0.4969], ["N", 0.5, 0.8333, 0.4969], ["N", 0.5, 0.3333, 0.4969], ["N", 0.6667, 0.6667, 0.4969], ["N", 0.8333, 1.0, 0.4969], ["N", 0.6667, 0.1667, 0.4969], ["N", 0.8333, 0.5, 0.4969], ["N", 0.0, 0.8333, 0.4969], ["N", 1.0, 0.3333, 0.4969], ["Ga", 0.1667, 0.6667, 0.4532], ["Ga", 0.3333, 1.0, 0.4532], ["Ga", 0.1667, 0.1667, 0.4532], ["Ga", 0.3333, 0.5, 0.4532], ["Ga", 0.5, 0.8333, 0.4532], ["Ga", 0.5, 0.3333, 0.4532], ["Ga", 0.6667, 0.6667, 0.4532], ["Ga", 0.8333, 1.0, 0.4532], ["Ga", 0.6667, 0.1667, 0.4532], ["Ga", 0.8333, 0.5, 0.4532], ["Ga", 0.0, 0.8333, 0.4532], ["Ga", 1.0, 0.3333, 0.4532], ["N", 0.0, 0.5, 0.4389], ["N", 0.1667, 0.8333, 0.4389], ["N", 0.0, 0.0, 0.4389], ["N", 0.1667, 0.3333, 0.4389], ["N", 0.3333, 0.6667, 0.4389], ["N", 0.3333, 0.1667, 0.4389], ["N", 0.5, 0.5, 0.4389], ["N", 0.6667, 0.8333, 0.4389], ["N", 0.5, 0.0, 0.4389], ["N", 0.6667, 0.3333, 0.4389], ["N", 0.8333, 0.6667, 0.4389], ["N", 0.8333, 0.1667, 0.4389], ["Ga", 0.0, 0.5, 0.3951], ["Ga", 0.1667, 0.8333, 0.3951], ["Ga", 0.0, 0.0, 0.3951], ["Ga", 0.1667, 0.3333, 0.3951], ["Ga", 0.3333, 0.6667, 0.3951], ["Ga", 0.3333, 0.1667, 0.3951], ["Ga", 0.5, 0.5, 0.3951], ["Ga", 0.6667, 0.8333, 0.3951], ["Ga", 0.5, 0.0, 0.3951], ["Ga", 0.6667, 0.3333, 0.3951], ["Ga", 0.8333, 0.6667, 0.3951], ["Ga", 0.8333, 0.1667, 0.3951], ["N", 0.1667, 0.6667, 0.3808], ["N", 0.3333, 1.0, 0.3808], ["N", 0.1667, 0.1667, 0.3808], ["N", 0.3333, 0.5, 0.3808], ["N", 0.5, 0.8333, 0.3808], ["N", 0.5, 0.3333, 0.3808], ["N", 0.6667, 0.6667, 0.3808], ["N", 0.8333, 1.0, 0.3808], ["N", 0.6667, 0.1667, 0.3808], ["N", 0.8333, 0.5, 0.3808], ["N", 0.0, 0.8333, 0.3808], ["N", 1.0, 0.3333, 0.3808], ["H", 0.3333, 1.0, 0.358], ["H", 0.1667, 0.1667, 0.358], ["H", 0.3333, 0.5, 0.358], ["H", 0.5, 0.8333, 0.358], ["H", 0.6667, 0.6667, 0.358], ["H", 0.6667, 0.1667, 0.358], ["H", 0.8333, 0.5, 0.358], ["H", 0.0, 0.8333, 0.358], ["H", 1.0, 0.3333, 0.358], ["Ga", 0.0011, 0.5009, 0.0005], ["Ga", 0.1671, 0.8314, 0.9981], ["Ga", 0.0038, 0.9982, 0.9996], ["Ga", 0.1666, 0.3342, 0.0001], ["Ga", 0.3321, 0.6635, 1.0], ["Ga", 0.3334, 0.1666, 0.9996], ["Ga", 0.4978, 0.4992, 0.9975], ["Ga", 0.6681, 0.8336, 0.0082], ["Ga", 0.5027, 0.0035, 0.9994], ["Ga", 0.6665, 0.3319, 0.998], ["Ga", 0.8347, 0.6677, 0.9981], ["Ga", 0.8357, 0.1678, 0.0005], ["N", 0.1677, 0.6673, 0.0147], ["N", 0.3344, 0.9996, 0.0136], ["N", 0.1672, 0.166, 0.0143], ["N", 0.3342, 0.4994, 0.0144], ["N", 0.5003, 0.8349, 0.0139], ["N", 0.5004, 0.3331, 0.0136], ["N", 0.667, 0.6655, 0.0144], ["N", 0.8377, 0.0005, 0.0145], ["N", 0.668, 0.1667, 0.0145], ["N", 0.8323, 0.5, 0.0137], ["N", 0.0013, 0.8321, 0.0142], ["N", 0.0001, 0.3341, 0.0146], ["Ga", 0.1663, 0.6671, 0.0578], ["Ga", 0.3328, 0.9999, 0.0574], ["Ga", 0.1674, 0.1669, 0.0578], ["Ga", 0.3337, 0.4996, 0.0577], ["Ga", 0.4978, 0.8337, 0.0586], ["Ga", 0.5003, 0.3332, 0.0572], ["Ga", 0.6668, 0.6638, 0.0584], ["Ga", 0.8363, 0.0022, 0.0588], ["Ga", 0.6666, 0.1675, 0.0578], ["Ga", 0.8328, 0.4997, 0.0573], ["Ga", 0.0004, 0.8327, 0.0575], ["Ga", 0.0005, 0.3342, 0.058], ["N", 0.0, 0.5, 0.0724], ["N", 0.1667, 0.8333, 0.0724], ["N", 0.0, 0.0, 0.0724], ["N", 0.1667, 0.3333, 0.0724], ["N", 0.3333, 0.6667, 0.0724], ["N", 0.3333, 0.1667, 0.0724], ["N", 0.5, 0.5, 0.0724], ["N", 0.6667, 0.8333, 0.0724], ["N", 0.5, 0.0, 0.0724], ["N", 0.6667, 0.3333, 0.0724], ["N", 0.8333, 0.6667, 0.0724], ["N", 0.8333, 0.1667, 0.0724], ["Ga", 0.0, 0.5, 0.1162], ["Ga", 0.1667, 0.8333, 0.1162], ["Ga", 0.0, 0.0, 0.1162], ["Ga", 0.1667, 0.3333, 0.1162], ["Ga", 0.3333, 0.6667, 0.1162], ["Ga", 0.3333, 0.1667, 0.1162], ["Ga", 0.5, 0.5, 0.1162], ["Ga", 0.6667, 0.8333, 0.1162], ["Ga", 0.5, 0.0, 0.1162], ["Ga", 0.6667, 0.3333, 0.1162], ["Ga", 0.8333, 0.6667, 0.1162], ["Ga", 0.8333, 0.1667, 0.1162], ["N", 0.1667, 0.6667, 0.1305], ["N", 0.3333, 1.0, 0.1305], ["N", 0.1667, 0.1667, 0.1305], ["N", 0.3333, 0.5, 0.1305], ["N", 0.5, 0.8333, 0.1305], ["N", 0.5, 0.3333, 0.1305], ["N", 0.6667, 0.6667, 0.1305], ["N", 0.8333, 1.0, 0.1305], ["N", 0.6667, 0.1667, 0.1305], ["N", 0.8333, 0.5, 0.1305], ["N", 0.0, 0.8333, 0.1305], ["N", 1.0, 0.3333, 0.1305], ["Ga", 0.1667, 0.6667, 0.1742], ["Ga", 0.3333, 1.0, 0.1742], ["Ga", 0.1667, 0.1667, 0.1742], ["Ga", 0.3333, 0.5, 0.1742], ["Ga", 0.5, 0.8333, 0.1742], ["Ga", 0.5, 0.3333, 0.1742], ["Ga", 0.6667, 0.6667, 0.1742], ["Ga", 0.8333, 1.0, 0.1742], ["Ga", 0.6667, 0.1667, 0.1742], ["Ga", 0.8333, 0.5, 0.1742], ["Ga", 0.0, 0.8333, 0.1742], ["Ga", 1.0, 0.3333, 0.1742], ["N", 0.0, 0.5, 0.1885], ["N", 0.1667, 0.8333, 0.1885], ["N", 0.0, 0.0, 0.1885], ["N", 0.1667, 0.3333, 0.1885], ["N", 0.3333, 0.6667, 0.1885], ["N", 0.3333, 0.1667, 0.1885], ["N", 0.5, 0.5, 0.1885], ["N", 0.6667, 0.8333, 0.1885], ["N", 0.5, 0.0, 0.1885], ["N", 0.6667, 0.3333, 0.1885], ["N", 0.8333, 0.6667, 0.1885], ["N", 0.8333, 0.1667, 0.1885], ["Ga", 0.0, 0.5, 0.2323], ["Ga", 0.1667, 0.8333, 0.2323], ["Ga", 0.0, 0.0, 0.2323], ["Ga", 0.1667, 0.3333, 0.2323], ["Ga", 0.3333, 0.6667, 0.2323], ["Ga", 0.3333, 0.1667, 0.2323], ["Ga", 0.5, 0.5, 0.2323], ["Ga", 0.6667, 0.8333, 0.2323], ["Ga", 0.5, 0.0, 0.2323], ["Ga", 0.6667, 0.3333, 0.2323], ["Ga", 0.8333, 0.6667, 0.2323], ["Ga", 0.8333, 0.1667, 0.2323], ["N", 0.1667, 0.6667, 0.2466], ["N", 0.3333, 1.0, 0.2466], ["N", 0.1667, 0.1667, 0.2466], ["N", 0.3333, 0.5, 0.2466], ["N", 0.5, 0.8333, 0.2466], ["N", 0.5, 0.3333, 0.2466], ["N", 0.6667, 0.6667, 0.2466], ["N", 0.8333, 1.0, 0.2466], ["N", 0.6667, 0.1667, 0.2466], ["N", 0.8333, 0.5, 0.2466], ["N", 0.0, 0.8333, 0.2466], ["N", 1.0, 0.3333, 0.2466], ["H", 0.3333, 1.0, 0.2694], ["H", 0.1667, 0.1667, 0.2694], ["H", 0.3333, 0.5, 0.2694], ["H", 0.5, 0.8333, 0.2694], ["H", 0.6667, 0.6667, 0.2694], ["H", 0.6667, 0.1667, 0.2694], ["H", 0.8333, 0.5, 0.2694], ["H", 0.0, 0.8333, 0.2694], ["H", 1.0, 0.3333, 0.2694], ["N", 0.9195, 0.8062, 0.7928], ["O", 0.6932, 0.9508, 0.7886], ["Zr", 0.5655, 0.8235, 0.7531], ["O", 0.2243, 0.0019, 0.8481], ["Zr", 0.0035, 0.8303, 0.9308], ["O", 0.5406, 0.2024, 0.724], ["O", 0.49, 0.0615, 0.785], ["Sc", 0.9059, 0.2002, 0.805], ["O", 0.4124, 0.8547, 0.7311], ["O", 0.5148, 0.3696, 0.7832], ["Zr", 0.8345, 0.5006, 0.9342], ["O", 0.6553, 0.3288, 0.6699], ["N", 0.6721, 0.0198, 0.8972], ["O", 0.3225, 0.5289, 0.8397], ["Zr", 0.796, 0.6238, 0.8707], ["O", 0.6288, 0.8658, 0.8466], ["O", 0.9408, 0.6258, 0.7246], ["O", 0.6456, 0.5044, 0.72], ["O", 0.3234, 0.6649, 0.9597], ["Sc", 0.4929, 0.4944, 0.7528], ["Zr", 0.8463, 0.9933, 0.6984], ["O", 0.821, 0.3321, 0.9022], ["N", 0.6399, 0.6881, 0.7726], ["N", 0.6723, 0.5068, 0.9075], ["Zr", 0.9954, 0.4555, 0.8701], ["O", 0.6837, 0.6412, 0.8374], ["Zr", 0.3449, 0.1904, 0.8698], ["O", 0.8208, 0.1446, 0.9602], ["O", 0.2135, 0.9865, 0.7835], ["Zr", 0.3245, 0.8464, 0.6907], ["O", 0.0156, 0.9933, 0.9581], ["Zr", 0.0962, 0.0285, 0.8094], ["N", 0.114, 0.6672, 0.7807], ["N", 0.815, 0.5122, 0.7807], ["Zr", 0.2379, 0.5881, 0.8032], ["N", 0.667, 0.3229, 0.9552], ["Zr", 0.4971, 0.8458, 0.8833], ["O", 0.3855, 0.8711, 0.8481], ["O", 0.693, 0.9966, 0.7242], ["Zr", 0.9586, 0.6471, 0.812], ["O", 0.9768, 0.4813, 0.6672], ["O", 0.9843, 0.7702, 0.8503], ["N", 0.3151, 0.8283, 0.9044], ["Zr", 0.7444, 0.8104, 0.8117], ["O", 0.1489, 0.3152, 0.96], ["Sc", 0.1768, 0.1858, 0.6897], ["O", 0.4591, 0.4186, 0.8629], ["Zr", 0.2751, 0.8675, 0.7641], ["N", 0.4047, 0.7724, 0.787], ["Zr", 0.6252, 0.2664, 0.7933], ["Zr", 0.1814, 0.6521, 0.9327], ["Zr", 0.8175, 0.687, 0.7556], ["O", 0.0674, 0.4035, 0.7823], ["O", 0.1226, 0.6294, 0.8414], ["O", 0.8325, 0.6574, 0.6689], ["Zr", 0.3424, 0.4876, 0.8848], ["O", 0.0223, 0.1751, 0.7171], ["N", 0.9989, 0.6572, 0.9039], ["Sc", 0.0145, 0.8111, 0.6978], ["O", 0.0034, 0.5147, 0.959], ["O", 0.1534, 0.8245, 0.6662], ["Zr", 0.1339, 0.1771, 0.9323], ["O", 0.4906, 0.503, 0.6698], ["O", 0.3387, 0.1866, 0.6688], ["N", 0.8412, 0.82, 0.7184], ["N", 0.0446, 0.1475, 0.7832], ["N", 0.3214, 0.6736, 0.6706], ["Zr", 0.6942, 0.1563, 0.9331], ["Zr", 0.8339, 0.9891, 0.8785], ["O", 0.3285, 0.4634, 0.7809], ["Zr", 0.1829, 0.8224, 0.8673], ["O", 0.8, 0.2667, 0.7774], ["O", 0.0175, 0.0005, 0.6709], ["N", 0.1707, 0.832, 0.9556], ["O", 0.2574, 0.2312, 0.8285], ["O", 0.1768, 0.994, 0.9061], ["Sc", 0.8287, 0.49, 0.6916], ["O", 0.8258, 0.8173, 0.8994], ["Sc", 0.9917, 0.3338, 0.6914], ["O", 0.5242, 0.2646, 0.8358], ["Sc", 0.6544, 0.6594, 0.9301], ["N", 0.8253, 0.1534, 0.6723], ["O", 0.9068, 0.9984, 0.8355], ["Zr", 0.666, 0.2627, 0.8653], ["N", 0.8356, 0.677, 0.9557], ["Zr", 0.3397, 0.9928, 0.9313], ["O", 0.509, 0.018, 0.9573], ["O", 0.15, 0.4601, 0.723], ["Sc", 0.6691, 0.6715, 0.6916], ["Zr", 0.5336, 0.9472, 0.8151], ["O", 0.6997, 0.8403, 0.6684], ["O", 0.6838, 0.1555, 0.8298], ["Zr", 0.498, 0.3431, 0.9331], ["Zr", 0.6516, 0.1328, 0.6999], ["O", 0.8446, 0.3434, 0.7176], ["O", 0.4966, 0.6494, 0.7215], ["N", 0.8225, 0.4686, 0.85], ["N", 0.4946, 0.0075, 0.6713], ["Zr", 0.944, 0.4661, 0.7568], ["O", 0.1703, 0.509, 0.8982], ["N", 0.5112, 0.5066, 0.9561], ["O", 0.9735, 0.3065, 0.8445], ["N", 0.3054, 0.299, 0.9052], ["Zr", 0.4224, 0.4107, 0.8195], ["Zr", 0.1535, 0.305, 0.7547], ["O", 0.4988, 0.6727, 0.9001], ["O", 0.1923, 0.8787, 0.7229], ["O", 0.1714, 0.3442, 0.6679], ["O", 0.3306, 0.1639, 0.9572], ["Zr", 0.4911, 0.3156, 0.6991], ["Zr", 0.3251, 0.5258, 0.6954], ["N", 0.3264, 0.3307, 0.7222], ["O", 0.9891, 0.1321, 0.9006], ["N", 0.4938, 0.1747, 0.898]]}, "definitions": "The barrier for holes is the channel's valence edge less the insulator's, and that for electrons is the insulator's conduction edge less the channel's. By our own rule, the glass's valence edge passes over one filled level for every 20 anions, which in oxides usually puts it 0.2 to 0.7 eV under the highest, and with nitrogen can put it further. Its conduction edge passes over up to as many empty levels that are spread over fewer than ten atoms.", "run_times": ["r²SCAN and HSE06 on the channel's crystal (4 atoms): 11 s on 16 vCPUs (Intel Xeon).", "melt, quench and vibrations of the glass with PET-MAD, 6 runs (106 atoms): 1,430 to 2,281 s each on 4 vCPUs (AMD EPYC, Intel Xeon).", "r²SCAN relaxation of the glass in the DFT code, 6 runs (106 atoms): 239 to 864 s each on 16 vCPUs (Intel Xeon).", "levels of the glass in the DFT code, once with HSE06 and twice with dielectric-dependent PBE0, 6 runs (106 atoms): 340 to 555 s each on 16 vCPUs (Intel Xeon).", "melt and quench of the insulator on the channel with PET-MAD, 10 runs (282 atoms): 1,358 to 2,262 s each on 16 vCPUs (AMD EPYC).", "r²SCAN relaxation of the stack in the DFT code, 10 runs (372 atoms): 387 to 664 s each on 16 vCPUs (Intel Xeon)."]}